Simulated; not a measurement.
{"formula": "Mn3Fe4", "space_group": "I4/mmm", "property": "electric field gradients and quadrupole couplings", "method": {"name": "r²SCAN", "program": "dft", "known_error": "In our tests on 74 crystals, none a known magnet or with a U, 83 quadrupole couplings lay typically 10% from the measured ones, but small ones can be far off, and in four salts with nearly degenerate d orbitals Fe's Mössbauer splittings were mostly 1.6 to 3 times too large."}, "notes": ["The gradients are for atoms at rest. Vzz is the tensor's principal value of largest size. A coupling is the size of eQVzz/h, for the isotope's tabulated quadrupole moment Q (Stone, IAEA, INDC(NDS)-0833, 2021). A site's number counts its element's sites in the structure's order.", "The remaining notes are on the crystal's structure and ground state.", "r²SCAN puts the magnetic metals Cr, Fe and Co too low in energy beside many of their compounds, so one that has been made can seem unstable, most of all where that element is among its competing phases.", "r²SCAN can give a metal moments that are too large, or that the real one lacks, and can choose the wrong order.", "r²SCAN's large moments on Mn made several metals' volumes over 5% too large in our tests."], "caution": "Some of these results are doubtful; see the notes after them.", "structure": {"cell": {"a": 2.986, "c": 19.833}, "sites": [["Mn", "2a", 0, 0, 0], ["Mn", "4e", 0, 0, 0.2858], ["Fe", "4e", 0, 0, 0.1381], ["Fe", "4e", 0, 0, 0.4243]], "relaxed_in": "r²SCAN", "starting_structure": "a calculated one from the Alexandria database"}, "values": {"sites": {"Mn1": {"Vzz_1e21_V_per_m2": -1.12, "asymmetry": 0.0, "Vzz_axis": "along c (towards a neighbouring Fe)", "isotope": "55Mn", "quadrupole_coupling_size_MHz": 8.91, "highest_NQR_line_MHz": 2.67}, "Mn2": {"Vzz_1e21_V_per_m2": -1.7, "asymmetry": 0.0, "Vzz_axis": "along c (towards a neighbouring Fe)", "isotope": "55Mn", "quadrupole_coupling_size_MHz": 13.6, "highest_NQR_line_MHz": 4.07}, "Fe1": {"Vzz_1e21_V_per_m2": 3.76, "asymmetry": 0.0}, "Fe2": {"Vzz_1e21_V_per_m2": 3.65, "asymmetry": 0.0}}}, "ground_state": {"method": "r²SCAN", "program": "dft", "energy_above_hull_meV_per_atom": 62, "magnetic_order": "ferrimagnetic", "kind_of_order_is_decided_in_this_method": false}, "notes_on_the_results": {"notes": ["By Löwdin's projections, Mn1's d orbitals hold 5.68 electrons, and dxy + dx²−y² − (dxz + dyz)/2 − dz² is +0.03, with z along the axis of Vzz; Mn2's d orbitals hold 5.70 electrons, and dxy + dx²−y² − (dxz + dyz)/2 − dz² is +0.05, with z along the axis of Vzz. These counts move charge from anions to cations, so they compare only between sites with like neighbours, and to about 0.03 electron. A positive imbalance makes Vzz more positive, but uneven p orbitals, which aren't counted, often outweigh it.", "At Fe1 and Fe2, a coarser mesh of k-points may change the gradient by up to a quarter, or by 0.04 × 10²¹ V/m² where it is small.", "The gradients are those of the magnetic state, whose order, uneven filling of the orbitals or slight distortion can give a site a gradient or an asymmetry that the structure's symmetry forbids. Where it makes a site's atoms differ, the largest is given. Vzz runs from −1.70 to −1.23 at Mn2, from +2.89 to +3.76 at Fe1 and from +1.18 to +3.65 at Fe2. An NQR line leaves out the hyperfine field of that order, which would split it.", "The remaining notes are on the crystal's structure and ground state.", "The magnetic order is undecided, since most of the net moment is that of Mn spins, alone or in chains or layers, on which the other spins' couplings largely cancel, and no order was obtained that differs only in that these alternate.", "In its magnetic order, a distortion shifts atoms by up to 0.02 Å, which is averaged out in the structure that is given."]}, "run_times": {"this_property": ["r²SCAN single point with electric field gradients, 2 runs (7 atoms, spin-polarised): 74 s (2,048 k-points) and 2.0 min (5,400 k-points) on 16 vCPUs (AMD EPYC).", "r²SCAN single point (7 atoms, 1,152 k-points, spin-polarised): 2.8 min on 4 vCPUs (AMD EPYC).", "Together these used 62 vCPU-minutes."]}}